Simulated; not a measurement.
{"formula": "Rb2Sc2USe6", "space_group": "C2/m", "property": "Bader charges", "method": {"name": "r²SCAN+rVV10, with Bader's analysis of the density", "program": "our DFT code", "known_error": "In our tests on over 100 crystals, our DFT code's and VASP's mean charges of an element differed by 0.01 e in the median, and by about 0.3 e at most, in perchlorates, where our DFT code's match a calculation with all the electrons."}, "notes": ["A Bader charge is not an oxidation state: in a salt it's usually smaller, and in an alloy it also counts how the atoms share the space.", "Our own script averages the atoms' charges, and gives any maximum of the density on a bond between two like atoms of a non-metal or metalloid to those atoms.", "The values leave out spin–orbit coupling.", "The remaining notes are on the crystal's structure and ground state.", "A partly filled 5f shell has several states in r²SCAN, and a calculation can end in one that is up to 0.1 eV per atom above the lowest, with another gap and another ranking of the magnetic orders.", "The ground state's moments on uranium are the spins alone, without the orbital moments that spin–orbit coupling brings. The real moments on uranium, and their order, may be quite different, or they may vanish.", "r²SCAN puts the filled 5f levels of uranium too high and the empty ones too low, so the real gap may be much wider than r²SCAN's.", "r²SCAN+rVV10 can choose the wrong magnetic order, or give one to a crystal that really has none."], "caution": "The crystal's structure or ground state is in some doubt; see the notes after the results.", "values": {"mean_charges_e": {"Rb": 0.81, "Sc": 1.82, "U": 1.99, "Se": -1.21}, "mean_basin_volumes_Å3": {"Rb": 28.9, "Sc": 10.9, "U": 20.6, "Se": 37.0}}, "structure": {"cell": {"a": 6.948, "b": 12.003, "c": 8.346, "beta": 105.7}, "sites": [["Rb", "4g", 0, 0.1652, 0], ["Sc", "4h", 0, 0.3342, 0.5], ["U", "2c", 0, 0, 0.5], ["Se", "4i", 0.2851, 0, 0.3105], ["Se", "8j", 0.2344, 0.1713, 0.6883]], "relaxed_in": "r²SCAN+rVV10", "starting_structure": "a calculated one from the Alexandria database"}, "ground_state": {"method": "r²SCAN+rVV10", "program": "our DFT code", "energy_above_hull_meV_per_atom": 0, "magnetic_order": "antiferromagnetic", "kind_of_order_is_decided_in_this_method": false}, "notes_on_the_results": {"notes": ["The basins leave out 4% of the cell, where the density is under 0.001 electrons per bohr³.", "The remaining notes are on the crystal's structure and ground state.", "The magnetic order is undecided, since the orders that were compared may have ended in different structures or states."]}, "run_times": {"this_property": ["Our DFT code, r²SCAN+rVV10 single point with Bader charges (22 atoms, 64 k-points, spin-polarised): 7.3 min on 16 vCPUs (AMD EPYC)."]}}